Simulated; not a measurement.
{"material": "amorphous B₀.₈Si₀.₂O₁.₆ on SiGe", "family": "amorphous insulators on silicon, germanium and other cubic channels", "design": {"channel": "SiGe", "host": "B", "guest": "Si", "share": 0.2, "nitrogen": 0}, "what": "one cell of amorphous B₀.₈Si₀.₂O₁.₆", "formula": "B40O80Si10", "method": "Quenched from the melt with the learned potential PET-MAD, which also gave the vibrations, and relaxed with its cell in r²SCAN (our DFT code). The gap with vibrations is from one snapshot, so its difference from the gap at rest is noisy. A gap is at Γ. It passes over one filled level for every 20 anions, and up to as many empty ones that are spread over fewer than ten atoms. The optical permittivity is from r²SCAN in VASP.", "check_against_measurements": {"summary": "This method failed its check, against internal photoemission from one group on 12 channels and photoemission from seven groups on silicon. Between channels, a change in the insulator's conduction edge over the channel's valence edge was 0.68 eV off (root mean square), where 0.5 was allowed and predicting no change gives 0.70. A change of insulator was 0.69 eV off for electrons, against 0.64, and 0.87 for holes, against 0.92. Without silica, both were about twice as far off as predicting no change. Against internal photoemission, the conduction edges of insulators other than silica lay 0.5 eV too low on silicon, on average, and 0.5 eV too high on germanium. Barriers for holes were 0.7 eV too high on average, and Al₂O₃'s and HfO₂'s on silicon 0.9 to 2.3 eV too high. Nine of the alloy channels weren't compared, SiGe among them. The channel's gap, which the barrier for electrons subtracts, is unchecked, as are the density, the permittivity and the bonds.", "properties": {}}, "caveats": ["By our own rule, a cell is partly crystallised if its cations' strongest Bragg peak is over half a perfect crystal's. Glassy ones have 0.15 to 0.4 of it, and some lie between.", "The hybrid's gaps of these glasses can miss those of real films by about 2 eV either way. Silica's is 9.9 eV against a measured 8.9 (Afanas'ev and Stesmans, 2000)."], "quench_ps": 13.8, "partly_crystallised": false, "density_g_cm3": 1.643, "optical_permittivity_zz": 1.965, "gap_ev": {"r2scan": 6.553, "hse06": 7.585, "dielectric_dependent_pbe0": 10.928, "dielectric_dependent_pbe0_with_vibrations": 10.44}, "cations": {"B": {"anions_around": 2.975, "median_bond_angstrom": 1.366}, "Si": {"anions_around": 4.0, "median_bond_angstrom": 1.617}}, "largest_force_left_ev_angstrom": 0.038, "structure_from_learned_potential": {"lattice_angstrom": [[12.538, 0.0, 0.0], [0.0, 12.538, 0.0], [0.0, 0.0, 12.538]], "sites_fractional": [["B", 0.7498, 0.1894, 0.1957], ["Si", 0.8378, 0.7226, 0.7873], ["B", 0.1641, 0.6841, 0.9014], ["O", 0.333, 0.9149, 0.9674], ["O", 0.3679, 0.0569, 0.5531], ["Si", 0.2444, 0.5599, 0.1349], ["B", 0.8271, 0.1908, 0.7109], ["O", 0.4022, 0.1479, 0.3963], ["B", 0.0762, 0.8676, 0.6165], ["O", 0.2209, 0.6881, 0.1396], ["O", 0.2319, 0.8592, 0.2089], ["B", 0.6156, 0.231, 0.0556], ["O", 0.3828, 0.7358, 0.9489], ["O", 0.6485, 0.4939, 0.0832], ["B", 0.5031, 0.3717, 0.2914], ["O", 0.9797, 0.3523, 0.1001], ["B", 0.2815, 0.0119, 0.969], ["O", 0.587, 0.3844, 0.222], ["O", 0.3007, 0.5311, 0.2475], ["O", 0.7066, 0.2275, 0.4808], ["O", 0.1339, 0.4957, 0.1244], ["O", 0.0943, 0.4281, 0.7535], ["Si", 0.0549, 0.438, 0.041], ["B", 0.7928, 0.7201, 0.4043], ["B", 0.156, 0.8925, 0.441], ["O", 0.1545, 0.9084, 0.5499], ["O", 0.0615, 0.9881, 0.0691], ["B", 0.4888, 0.8733, 0.4508], ["O", 0.5133, 0.9943, 0.067], ["Si", 0.4438, 0.1013, 0.0845], ["O", 0.4707, 0.9741, 0.4145], ["O", 0.7431, 0.2423, 0.6659], ["B", 0.2879, 0.3668, 0.5655], ["O", 0.1212, 0.1383, 0.643], ["O", 0.9123, 0.8265, 0.7846], ["O", 0.2004, 0.2515, 0.803], ["B", 0.6373, 0.4762, 0.1894], ["O", 0.2056, 0.7848, 0.9127], ["O", 0.1283, 0.3752, 0.9548], ["O", 0.4912, 0.8701, 0.2055], ["O", 0.2867, 0.2696, 0.6137], ["O", 0.9928, 0.2663, 0.8313], ["B", 0.9773, 0.5438, 0.4836], ["B", 0.0028, 0.8849, 0.8011], ["O", 0.8301, 0.1759, 0.8187], ["O", 0.3336, 0.0953, 0.0149], ["Si", 0.9927, 0.7605, 0.4521], ["B", 0.3637, 0.0276, 0.6569], ["B", 0.6472, 0.776, 0.7195], ["O", 0.7144, 0.7609, 0.8041], ["B", 0.523, 0.7898, 0.2712], ["B", 0.8439, 0.397, 0.4469], ["B", 0.3065, 0.8135, 0.9423], ["O", 0.4114, 0.1114, 0.2097], ["O", 0.7267, 0.7194, 0.3198], ["O", 0.4412, 0.2847, 0.2774], ["O", 0.0097, 0.6345, 0.4344], ["O", 0.3266, 0.5339, 0.039], ["O", 0.9162, 0.4741, 0.4264], ["O", 0.0556, 0.6798, 0.8944], ["B", 0.7646, 0.6849, 0.5951], ["O", 0.8094, 0.3358, 0.3631], ["O", 0.8772, 0.7894, 0.4028], ["B", 0.4132, 0.0571, 0.4544], ["B", 0.4858, 0.8723, 0.6598], ["O", 0.0766, 0.8986, 0.7207], ["O", 0.4154, 0.9435, 0.7018], ["O", 0.5453, 0.6439, 0.9475], ["B", 0.6241, 0.4242, 0.0018], ["B", 0.9139, 0.2083, 0.88], ["O", 0.3767, 0.3933, 0.508], ["B", 0.0867, 0.9802, 0.963], ["B", 0.983, 0.0805, 0.3958], ["O", 0.3073, 0.09, 0.7262], ["O", 0.2033, 0.4355, 0.5711], ["O", 0.682, 0.1672, 0.114], ["O", 0.1696, 0.0371, 0.2206], ["O", 0.0146, 0.5234, 0.584], ["Si", 0.0168, 0.1895, 0.5901], ["O", 0.2234, 0.594, 0.8924], ["Si", 0.9523, 0.2258, 0.1019], ["O", 0.9805, 0.5249, 0.9815], ["B", 0.0956, 0.0607, 0.144], ["B", 0.7494, 0.2824, 0.5645], ["O", 0.5528, 0.8273, 0.734], ["Si", 0.1051, 0.3299, 0.8377], ["Si", 0.2298, 0.1872, 0.6952], ["O", 0.916, 0.1843, 0.985], ["O", 0.8375, 0.6609, 0.6718], ["B", 0.247, 0.7529, 0.2242], ["O", 0.001, 0.7992, 0.5764], ["O", 0.2901, 0.7097, 0.3162], ["B", 0.4902, 0.7337, 0.9752], ["B", 0.507, 0.5487, 0.9105], ["O", 0.6559, 0.3208, 0.0089], ["B", 0.4209, 0.1794, 0.2939], ["O", 0.8056, 0.3753, 0.5479], ["B", 0.6554, 0.6527, 0.2718], ["O", 0.8559, 0.2059, 0.1841], ["O", 0.707, 0.1907, 0.297], ["O", 0.5114, 0.2027, 0.0409], ["O", 0.222, 0.951, 0.3778], ["B", 0.5125, 0.8916, 0.0996], ["O", 0.5141, 0.7953, 0.3796], ["O", 0.4056, 0.5387, 0.8686], ["B", 0.7414, 0.2512, 0.3791], ["O", 0.908, 0.1521, 0.6464], ["O", 0.488, 0.8445, 0.5555], ["O", 0.9586, 0.0114, 0.3319], ["O", 0.6741, 0.7416, 0.6187], ["O", 0.779, 0.6543, 0.4915], ["B", 0.3134, 0.6027, 0.3299], ["O", 0.0135, 0.935, 0.8968], ["O", 0.5389, 0.8119, 0.03], ["O", 0.0562, 0.1624, 0.1445], ["B", 0.3995, 0.4678, 0.4328], ["O", 0.1813, 0.022, 0.9274], ["O", 0.3469, 0.5642, 0.4255], ["B", 0.9728, 0.6125, 0.9178], ["O", 0.5642, 0.6962, 0.2306], ["O", 0.0291, 0.3166, 0.586], ["O", 0.0091, 0.1536, 0.4646], ["O", 0.4823, 0.4501, 0.3637], ["B", 0.2079, 0.9476, 0.2678], ["O", 0.6774, 0.5475, 0.2609], ["O", 0.5697, 0.4597, 0.9148], ["Si", 0.0859, 0.426, 0.625], ["B", 0.3205, 0.5614, 0.9321], ["O", 0.0901, 0.82, 0.3921], ["O", 0.8748, 0.6382, 0.8776]]}, "structure_after_r2scan": {"lattice_angstrom": [[12.95, -0.357, -0.243], [-0.357, 12.504, 0.04], [-0.243, 0.04, 12.459]], "sites_fractional": [["B", 0.7524, 0.1907, 0.1632], ["Si", 0.8337, 0.7199, 0.7857], ["B", 0.1525, 0.6865, 0.9052], ["O", 0.3239, 0.9205, 0.9796], ["O", 0.3719, 0.0558, 0.5652], ["Si", 0.2283, 0.5668, 0.1414], ["B", 0.8687, 0.1502, 0.6871], ["O", 0.3951, 0.1467, 0.4063], ["B", 0.073, 0.8693, 0.6311], ["O", 0.2091, 0.6948, 0.1473], ["O", 0.2209, 0.8652, 0.2213], ["B", 0.6085, 0.2446, 0.0418], ["O", 0.3674, 0.7434, 0.9552], ["O", 0.6214, 0.5057, 0.0814], ["B", 0.4894, 0.3849, 0.2945], ["O", 0.9863, 0.337, 0.0783], ["B", 0.2762, 0.0162, 0.9787], ["O", 0.5671, 0.3931, 0.2228], ["O", 0.2745, 0.5362, 0.2596], ["O", 0.7338, 0.1999, 0.4518], ["O", 0.1218, 0.4987, 0.115], ["O", 0.1117, 0.4022, 0.7322], ["Si", 0.055, 0.4318, 0.0234], ["B", 0.7811, 0.7287, 0.4027], ["B", 0.1517, 0.8958, 0.4589], ["O", 0.1552, 0.9036, 0.569], ["O", 0.073, 0.9801, 0.0807], ["B", 0.4848, 0.8772, 0.4596], ["O", 0.5049, 0.0059, 0.0788], ["Si", 0.4399, 0.1106, 0.0942], ["O", 0.4652, 0.9776, 0.4237], ["O", 0.7854, 0.1916, 0.6362], ["B", 0.313, 0.3693, 0.5703], ["O", 0.1598, 0.1461, 0.6404], ["O", 0.9095, 0.8255, 0.7873], ["O", 0.2255, 0.2504, 0.8143], ["B", 0.616, 0.4868, 0.1882], ["O", 0.1952, 0.7883, 0.9213], ["O", 0.1334, 0.3788, 0.9432], ["O", 0.4768, 0.8746, 0.212], ["O", 0.3255, 0.2826, 0.6355], ["O", 0.0215, 0.2383, 0.8217], ["B", 0.9834, 0.5425, 0.4808], ["B", 0.9999, 0.8827, 0.8108], ["O", 0.868, 0.133, 0.7954], ["O", 0.3298, 0.1013, 0.0251], ["Si", 0.9802, 0.7702, 0.4621], ["B", 0.3807, 0.0314, 0.6711], ["B", 0.6493, 0.7772, 0.7226], ["O", 0.7167, 0.7553, 0.8061], ["B", 0.5121, 0.7963, 0.2783], ["B", 0.8551, 0.3874, 0.4346], ["B", 0.2948, 0.8187, 0.9516], ["O", 0.4114, 0.1216, 0.2188], ["O", 0.7189, 0.7333, 0.3138], ["O", 0.4288, 0.2941, 0.2995], ["O", 0.0006, 0.6461, 0.4498], ["O", 0.3126, 0.5477, 0.0519], ["O", 0.9128, 0.48, 0.4223], ["O", 0.0475, 0.6791, 0.8897], ["B", 0.7516, 0.6901, 0.592], ["O", 0.8171, 0.3347, 0.344], ["O", 0.8691, 0.7947, 0.4088], ["B", 0.4104, 0.0567, 0.4649], ["B", 0.4949, 0.8774, 0.6698], ["O", 0.075, 0.8994, 0.7359], ["O", 0.4347, 0.9502, 0.7148], ["O", 0.5241, 0.659, 0.9482], ["B", 0.5994, 0.4396, 0.9949], ["B", 0.9434, 0.1754, 0.8645], ["O", 0.3955, 0.4081, 0.5139], ["B", 0.0883, 0.9768, 0.9727], ["B", 0.9843, 0.0768, 0.3891], ["O", 0.3334, 0.0956, 0.7412], ["O", 0.2209, 0.4171, 0.557], ["O", 0.6868, 0.1819, 0.0757], ["O", 0.1515, 0.0342, 0.2499], ["O", 0.0429, 0.5057, 0.5639], ["Si", 0.0549, 0.1693, 0.5753], ["O", 0.2079, 0.5981, 0.9012], ["Si", 0.9583, 0.2097, 0.0884], ["O", 0.9789, 0.51, 0.9588], ["B", 0.0927, 0.0551, 0.1584], ["B", 0.783, 0.2455, 0.5406], ["O", 0.5634, 0.8315, 0.741], ["Si", 0.1243, 0.3173, 0.8303], ["Si", 0.2628, 0.1937, 0.7069], ["O", 0.9381, 0.1562, 0.971], ["O", 0.8262, 0.6643, 0.6663], ["B", 0.2359, 0.7588, 0.2342], ["O", 0.9913, 0.8088, 0.5868], ["O", 0.2778, 0.7158, 0.3275], ["B", 0.473, 0.7454, 0.9798], ["B", 0.4829, 0.562, 0.9122], ["O", 0.6355, 0.3399, 0.9946], ["B", 0.4147, 0.1858, 0.3063], ["O", 0.8336, 0.3451, 0.5342], ["B", 0.6424, 0.6653, 0.2707], ["O", 0.8565, 0.1932, 0.1563], ["O", 0.7108, 0.1947, 0.263], ["O", 0.5064, 0.2134, 0.0498], ["O", 0.2249, 0.9444, 0.3974], ["B", 0.4997, 0.9012, 0.1076], ["O", 0.5073, 0.8007, 0.3875], ["O", 0.3807, 0.5466, 0.8792], ["B", 0.7547, 0.2421, 0.3519], ["O", 0.9513, 0.1215, 0.6291], ["O", 0.4874, 0.8479, 0.5651], ["O", 0.9142, 0.0463, 0.327], ["O", 0.6688, 0.7467, 0.6195], ["O", 0.7574, 0.6617, 0.487], ["B", 0.2999, 0.6092, 0.3398], ["O", 0.0115, 0.9297, 0.9091], ["O", 0.5232, 0.8253, 0.0354], ["O", 0.0535, 0.1541, 0.1511], ["B", 0.4014, 0.483, 0.4339], ["O", 0.1784, 0.0231, 0.9348], ["O", 0.3455, 0.5737, 0.4321], ["B", 0.9677, 0.6047, 0.9066], ["O", 0.5513, 0.7063, 0.2363], ["O", 0.0488, 0.2959, 0.5535], ["O", 0.0576, 0.1083, 0.4589], ["O", 0.4696, 0.4723, 0.3539], ["B", 0.1997, 0.9465, 0.2877], ["O", 0.6597, 0.5603, 0.2586], ["O", 0.5437, 0.4762, 0.9087], ["Si", 0.1058, 0.4051, 0.6027], ["B", 0.3029, 0.5707, 0.9433], ["O", 0.071, 0.841, 0.4035], ["O", 0.8713, 0.6297, 0.8701]]}, "run_times": ["r²SCAN and HSE06 on the channel's crystal in our DFT code (8 atoms): 40 s on 16 vCPUs (AMD EPYC).", "melt, quench and vibrations of the glass with PET-MAD, 6 runs (130 atoms): 3,027 to 3,882 s each on 4 vCPUs (AMD EPYC).", "r²SCAN relaxation of the glass in our DFT code, 6 runs (130 atoms): 197 to 810 s each on 16 vCPUs (AMD EPYC, Intel Xeon).", "levels of the glass in our DFT code, once with HSE06 and twice with dielectric-dependent PBE0, 6 runs (130 atoms): 247 to 446 s each on 16 vCPUs (AMD EPYC).", "melt and quench of the insulator on the channel with PET-MAD, 10 runs (247 atoms): 593 to 1,406 s each on 16 vCPUs (AMD EPYC, Intel Xeon).", "r²SCAN relaxation of the stack in our DFT code, 10 runs (247 atoms): 156 to 352 s each on 16 vCPUs (AMD EPYC, Intel Xeon)."]}